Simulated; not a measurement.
{"film": "amorphous Ga–Zn oxide (Ga:Zn = 1:1)", "defect": "an oxygen vacancy", "method": "Plane-wave PAW DFT in VASP 6.6.1, with the potentials In_d, Ga_d_GW, Zn, O and H, at 450 eV, in a periodic amorphous cell of about 72 metal atoms, made self-consistent at the one k-point (¼, ¼, ¼). Each run begins with a rough one in PBEsol, which in a charged cell gives a BRMIX warning, as it starts from neutral atoms. Every run is a single point at a structure that r²SCAN relaxed in our DFT code, in a cell that a learned potential had quenched. A defect's structure is a minimum from a search about one site. It needn't be the lowest there, nor its charge the stable one. The cell has one defect for about 100 O, and a uniform background cancels any charge. Its O are matched to the perfect film's by the least movement, which also names any vacant site, and a distance from the defect is from the nearest of that site and its H. r²SCAN and LAK are meta-GGAs, and HSE06 is a screened hybrid. A hyperfine coupling, as ESR or ENDOR sees it, is between the cell's one unpaired electron and a nucleus, with the atoms at rest, scalar relativity and no spin–orbit coupling. It has an isotropic (Fermi contact) part and a dipolar one, and its principal values include both. The core's polarisation is included for O, and left out for the metals. The nuclear g-factors are 5.586 for ¹H, −0.758 for ¹⁷O, 1.231 for ¹¹⁵In, 1.344 for ⁶⁹Ga and 0.350 for ⁶⁷Zn, from PySCF's table. An atom's spin is that within its own sphere, so the atoms' spins add up to less than one, and H's small sphere holds only about 37% of a neutral H atom's. The spread is the share of the atoms over which the spin lies, by the participation ratio of their spins' sizes. The pattern's standard deviation is that in field of all the ESR lines together, resolved splittings included, from the couplings of all the cell's In, Ga and H, taken as those isotopes, over all directions, at a g of 2 and in a much greater field. It isn't one line's width, and where one nucleus gives most of it, ESR may see separate lines. In, Ga and Zn count as bonded to O within 2.65, 2.35 and 2.5 Å, and to H within 2.45, 2.2 and 2.25, and H to O within 1.3.", "film's_making": "The film is modelled by 8 cubic, periodic and stoichiometric cells of 162 atoms, with no surface and no hydrogen of their own. A learned potential cooled each from a melt, at 10 K/ps from 1,900 to 700 K, at no pressure. r²SCAN relaxed the cells to zero pressure, though a cube keeps a shear stress of about 1 GPa, and aged them: it put a vacancy (neutral, and +2) or a proton at each O, or a hydride beside each metal atom, relaxed, undid that and relaxed again, and kept any form that was over 0.04 eV lower with no O–O or metal–metal bond. A wider search can still find lower ones. A sputtered or ALD film isn't made so, and its structure may differ.", "known_errors": "Such a form is almost never the stable one, and many sites have none. Of about 2,100, 99% lay over the mean of the two neighbouring charges in HSE06, and a neutral H atom by 1.7 to 3.2 eV. In eight small radicals in r²SCAN, each element's largest principal values were on average within 3% of those of PySCF with all electrons. In another, whose spin lies in a p orbital of O, r²SCAN's isotropic part there was 50% too large, and HSE06's 4%. At a Zn with spin in its d shell, the core's term that is left out can exceed the isotropic coupling. In six defects' cells in r²SCAN, four k-points moved the largest isotropic coupling by at most 3%, though in three the gap closed, so a larger cell, which wasn't tried, might not hold the electron so. LAK's and HSE06's values are at r²SCAN's structure, and would differ at their own. No second code has repeated a film.", "lab_check": "Against the largest principal values at ten nuclei, of interstitial Zn in ZnSe, H in CaF₂, muonium in MgO and the radicals ZnH, GaO and InO, HSE06's median miss was 5%, with eight within 30%, which passes our bars of 15% and three quarters. r²SCAN's was 5%, and LAK's 6%. But the only Ga and In among them, in GaO and InO, were 46 and 68% too small in HSE06, 30 and 44% in r²SCAN, and 10 and 12% in LAK. We found no measured coupling of a vacancy, or in a film.", "series": "Hyperfine couplings: oxygen vacancies in amorphous Ga–Zn oxide (Ga:Zn = 1:1)", "cell": {"name": "cell 3, site 80", "atoms_with_no_defect": "Ga36 Zn36 O90", "side_Å": 12.71, "film's_density_g/cm³": 5.17}, "charge": "+1", "metals_about_the_vacant_site_in_the_perfect_film": "Ga2Zn", "atoms_within_4_Å_of_the_defect_or_described_below,_by_their_numbers_in_this_cell,_xyz_in_Å": "the vacant site: 0.00 0.00 0.00; Ga 8: 0.27 -0.61 -1.68; Zn 39: -2.02 0.71 0.05; Ga 24: 1.03 -0.93 2.25; O 157: -2.32 -1.22 0.74; O 125: 1.43 -2.05 -1.29; O 83: 1.24 0.84 -2.39; O 115: -1.72 1.72 1.72; O 118: -1.64 2.27 -1.37; O 76: -0.54 -0.69 3.01; O 143: 0.93 -2.62 1.66; Zn 55: 0.23 2.55 -2.00; O 102: 2.20 0.37 2.39; O 101: -0.82 -1.19 -3.02; O 100: 1.43 3.03 -0.62; Ga 23: 0.97 -3.40 -0.09; Ga 30: -1.22 0.98 3.33; O 111: 3.62 0.47 -0.54; Zn 71: -2.00 -3.22 0.76; Ga 33: 3.08 2.23 -0.82; Ga 2: 1.84 0.75 -4.11; Zn 70: -0.12 -1.65 -4.76", "electrons": "one more than O²⁻, OH⁻, H⁻ and H₂ need", "spin's_spread": {"r²SCAN": 0.033, "LAK": 0.035, "HSE06": 0.028}, "atom_with_the_most_spin_in_its_sphere": {"r²SCAN": "Ga 8", "LAK": "Ga 8", "HSE06": "Ga 8"}, "nuclei,_which_are_any_H_and_the_atoms_with_the_most_spin_or_contact_density": [{"nucleus": "⁶⁹Ga of atom 8", "neighbours": "O at 1.82, 1.88 and 1.89 Å; nearest metal Zn at 3.16 Å", "from_the_defect_Å": 1.81, "in_the_perfect_film": "O at 1.82, 1.83, 1.86 and 1.87 Å; nearest metal Ga at 3.13 Å", "moved_from_there_Å": 0.28, "spin_in_s,_p_and_d": {"r²SCAN": "0.117 0.116 0.005", "LAK": "0.119 0.112 0.003", "HSE06": "0.122 0.119 0.008"}, "isotropic_coupling_MHz": {"r²SCAN": 2270, "LAK": 2333, "HSE06": 2322}, "principal_values_MHz": {"r²SCAN": [2197, 2197, 2417], "LAK": [2256, 2256, 2487], "HSE06": [2245, 2246, 2476]}}, {"nucleus": "¹⁷O of atom 101", "neighbours_(and_how_many_O_each_metal_has)": "Ga at 1.82 Å (3 O), Zn at 1.88 Å (4 O), Zn at 1.93 Å (4 O)", "from_the_defect_Å": 3.35, "in_the_perfect_film": "Ga at 1.83 Å (4 O), Zn at 1.88 Å (3 O), Zn at 1.95 Å (4 O)", "moved_from_there_Å": 0.26, "spin_in_s,_p_and_d": {"r²SCAN": "0.006 0.058 0.000", "LAK": "0.006 0.061 0.000", "HSE06": "0.006 0.055 0.000"}, "isotropic_coupling_MHz": {"r²SCAN": -49.3, "LAK": -51.6, "HSE06": -49.4}, "principal_values_MHz": {"r²SCAN": [-37.2, -37.8, -73.0], "LAK": [-40.2, -40.3, -74.3], "HSE06": [-37.5, -38.3, -72.4]}}, {"nucleus": "¹⁷O of atom 125", "neighbours_(and_how_many_O_each_metal_has)": "Ga at 1.87 Å (4 O), Ga at 1.89 Å (3 O), Ga at 1.93 Å (4 O)", "from_the_defect_Å": 2.81, "in_the_perfect_film": "Ga at 1.86 Å (4 O), Ga at 1.88 Å (4 O), Ga at 1.90 Å (4 O)", "moved_from_there_Å": 0.15, "spin_in_s,_p_and_d": {"r²SCAN": "0.007 0.040 0.000", "LAK": "0.007 0.045 0.000", "HSE06": "0.007 0.038 0.000"}, "isotropic_coupling_MHz": {"r²SCAN": -59.5, "LAK": -60.3, "HSE06": -58.8}, "principal_values_MHz": {"r²SCAN": [-51.1, -51.4, -76.2], "LAK": [-51.8, -51.9, -77.2], "HSE06": [-50.4, -50.9, -75.0]}}, {"nucleus": "⁶⁷Zn of atom 39", "neighbours": "O at 1.98, 2.01, 2.08 and 2.14 Å; nearest metal Ga at 2.91 Å", "from_the_defect_Å": 2.14, "in_the_perfect_film": "O at 1.98, 2.01, 2.07, 2.13 and 2.23 Å; nearest metal Ga at 2.97 Å", "moved_from_there_Å": 0.15, "spin_in_s,_p_and_d": {"r²SCAN": "0.012 0.013 0.010", "LAK": "0.010 0.012 0.012", "HSE06": "0.013 0.015 0.008"}, "isotropic_coupling_MHz": {"r²SCAN": 51.1, "LAK": 42.3, "HSE06": 55.6}, "principal_values_MHz": {"r²SCAN": [46.4, 48.7, 58.3], "LAK": [37.4, 39.5, 50.1], "HSE06": [51.0, 53.0, 62.9]}}, {"nucleus": "⁶⁹Ga of atom 2", "neighbours": "O at 1.82, 1.85, 1.86 and 1.93 Å; nearest metal Ga at 2.83 Å", "from_the_defect_Å": 4.56, "in_the_perfect_film": "O at 1.82, 1.84, 1.86 and 1.91 Å; nearest metal Ga at 2.84 Å", "moved_from_there_Å": 0.05, "spin_in_s,_p_and_d": {"r²SCAN": "0.005 0.005 0.001", "LAK": "0.005 0.005 0.001", "HSE06": "0.004 0.005 0.001"}, "isotropic_coupling_MHz": {"r²SCAN": 91.8, "LAK": 87.7, "HSE06": 83.8}, "principal_values_MHz": {"r²SCAN": [88.1, 88.5, 98.9], "LAK": [83.8, 84.0, 95.3], "HSE06": [80.2, 80.5, 90.7]}}, {"nucleus": "⁶⁷Zn of atom 70", "neighbours": "O at 1.93, 1.94, 1.95 and 2.05 Å; nearest metal Zn at 2.86 Å", "from_the_defect_Å": 5.04, "in_the_perfect_film": "O at 1.95, 1.95, 1.96 and 2.06 Å; nearest metal Zn at 2.92 Å", "moved_from_there_Å": 0.12, "spin_in_s,_p_and_d": {"r²SCAN": "0.003 0.004 0.004", "LAK": "0.003 0.004 0.004", "HSE06": "0.003 0.004 0.002"}, "isotropic_coupling_MHz": {"r²SCAN": 13.7, "LAK": 13.2, "HSE06": 12.8}, "principal_values_MHz": {"r²SCAN": [12.1, 13.1, 15.9], "LAK": [11.6, 12.5, 15.4], "HSE06": [11.6, 12.2, 14.7]}}], "ESR_pattern's_standard_deviation_mT": {"whole": {"r²SCAN": 90.9, "LAK": 93.4, "HSE06": 92.9}, "without_the_nucleus_that_adds_most": {"r²SCAN": 4.1, "LAK": 3.9, "HSE06": 3.7}}, "run_times": ["r²SCAN single point with spin, and hyperfine couplings, in VASP (161 atoms): 1,640 s on 16 vCPUs (Intel Xeon).", "LAK single point with spin, and hyperfine couplings, in VASP (161 atoms): 1,797 s on 16 vCPUs (AMD EPYC).", "HSE06 single point with spin, and hyperfine couplings, in VASP (161 atoms): 3,137 s on 32 vCPUs (AMD EPYC)."]}